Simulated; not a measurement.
{"series": "Capture at the levels of Zn_Si–Zn_Si in silicon", "what_changes": "the charge", "about": "These values are gathered from the members' own records, and the series may have further members that aren't given here. A pair of members is compared in the methods that have both. The methods disagree on it if two put it in opposite orders, each by more than any stated margin, and it's otherwise too close to tell if one is within that margin. Signs are counted likewise. A percentage is null where the mean size is within the margin. Agreement between methods doesn't show that they're right.", "quantities": [{"quantity": "the level above the valence band, in eV", "methods_and_checks": ["DFT, in supercells of 120 to 224 sites, with the screened hybrid HSE06, r²SCAN with 1/ε∞ of exact exchange (DD-r²SCAN), the middle-range hybrid HISS and plain r²SCAN. Each has its own band edges and its own curves, along the line between the two charges' minima. A small v is a vacancy. HSE06's levels passed their lab check, missing 55 measured ones, mostly in Si, Ge and GaN, by 0.13 eV on average (10% of the gap), while HISS's and r²SCAN's failed it. HSE06's differences within a host missed by 0.14 eV, nearly their own mean size, its only three in oxides were about 0.4 eV too shallow, and no gate oxide or silicon nitride was checked."], "members": [{"member": "(0/-1)", "note": "Its own record has further notes.", "HSE06": 0.29, "HISS": 0.38, "r²SCAN": 0.15}, {"member": "(-1/-2)", "note": "Its own record has further notes.", "HSE06": 0.57, "DD-r²SCAN": 0.58, "HISS": 0.66, "r²SCAN": 0.47}]}, {"quantity": "the mean of the two charges' relaxation energies, in eV", "methods_and_checks": ["DFT, in supercells of 120 to 224 sites, with the screened hybrid HSE06, r²SCAN with 1/ε∞ of exact exchange (DD-r²SCAN), the middle-range hybrid HISS and plain r²SCAN. Each has its own band edges and its own curves, along the line between the two charges' minima. A small v is a vacancy. These missed their lab check: 20 in HSE06, mostly in GaN, were too large by 0.17 eV on average (53% of their mean), as an offset and not a factor, though changes within a host were good to 28%."], "members": [{"member": "(0/-1)", "note": "Its own record has further notes.", "HSE06": 0.05, "DD-r²SCAN": 0.05, "HISS": 0.08, "r²SCAN": 0.03}, {"member": "(-1/-2)", "note": "Its own record has further notes.", "HSE06": 0.05, "DD-r²SCAN": 0.04, "HISS": 0.07, "r²SCAN": 0.02}], "agreement": {"margin": 0.03, "all methods": {"on_each_member's_sign": {"agree": 0, "disagree": 0}, "on_each_pair's_order": {"agree": 0, "disagree": 0}}, "DD-r²SCAN against HSE06": {"on_each_member's_sign": {"disagree": 0}, "on_each_pair's_order": {"agree": 0, "disagree": 0}, "mean_difference": -0.005, "mean_absolute_difference_as_percent_of_the_mean_size": 10.0, "mean_absolute_difference_in_changes_between_members_as_percent_of_their_mean_size": null}, "HISS against HSE06": {"on_each_member's_sign": {"disagree": 0}, "on_each_pair's_order": {"agree": 0, "disagree": 0}, "mean_difference": 0.025, "mean_absolute_difference_as_percent_of_the_mean_size": 50.0, "mean_absolute_difference_in_changes_between_members_as_percent_of_their_mean_size": null}, "r²SCAN against HSE06": {"on_each_member's_sign": {"agree": 0, "disagree": 0}, "on_each_pair's_order": {"agree": 0, "disagree": 0}, "mean_difference": -0.025, "mean_absolute_difference_as_percent_of_the_mean_size": 50.0, "mean_absolute_difference_in_changes_between_members_as_percent_of_their_mean_size": null}}}, {"quantity": "the classical barrier to capturing a hole, in eV, where the level is in the gap and the curves give one under 2.5", "methods_and_checks": ["DFT, in supercells of 120 to 224 sites, with the screened hybrid HSE06, r²SCAN with 1/ε∞ of exact exchange (DD-r²SCAN), the middle-range hybrid HISS and plain r²SCAN. Each has its own band edges and its own curves, along the line between the two charges' minima. A small v is a vacancy. These missed their lab check: half of 16 in HSE06 were 0.12 to 2.3 eV where the measured activation energy is under 0.09, so a high one doesn't show that the real capture is slow."], "members": [{"member": "(0/-1)", "note": "Its own record has further notes. HSE06's, DD-r²SCAN's and r²SCAN's rest on an extended curve."}, {"member": "(-1/-2)", "note": "Its own record has further notes. HSE06's is not found, as the level stops moving. HISS's rests on an extended curve."}]}]}